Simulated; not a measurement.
{"series": "recombinative desorption, as the site changes (reaction: Cl* + H* → HCl(g); crystal: Si; face: (001)-2×1; cover of the other sites: none; a guest atom: with one Ge atom just under the site)", "what_changes": "the site", "about": "These values are gathered from the members' own records, and the series may have further members that aren't given here. A pair of members is compared in the methods that have both. The methods disagree on it if two put it in opposite orders, each by more than any stated margin, and it's otherwise too close to tell if one is within that margin. Signs are counted likewise. A percentage is null where the mean size is within the margin. Agreement between methods doesn't show that they're right.", "quantities": [{"quantity": "the largest rise on the whole way from the reactants to the products, any desorption included, in eV", "methods_and_checks": ["Plane-wave PAW DFT on slabs in the DFT code, with no zero-point terms. A learned potential proposed the structures, r²SCAN+rVV10 converged them, and any other method is a single point on those. This sort of step missed our check against measurements. Against 6 measured barriers to the desorption of H₂ from Si, Ge and diamond, and of HCl and HBr from Ge, with zero-point terms added and the lowest of our mechanisms for each, r²SCAN+rVV10 was off by 0.33 eV on average (15% of their mean size), and too high in 4. On the same structures the error was 0.34 eV (15%) in HSE06-D3(BJ), 0.43 eV (19%) in rev-vdW-DF2, 0.49 eV (21%) in RPBE. Of 8 differences over 0.3 eV between those cases, r²SCAN+rVV10 had the right sign in 8, and was off by 0.63 eV (39%) on average. Most of the references rest on desorption peaks with an assumed prefactor, and are uncertain by about 15%. The largest misses, on diamond, are each for one mechanism. RPBE has no dispersion term, so can put a state that dispersion binds, as it does a large adsorbed molecule, far too high. The methods' agreement is therefore also counted without it."], "members": [{"member": "at neighbouring atoms of two dimers in one row (Si–Cl and Si–H)", "note": "No saddle was found.", "r²SCAN+rVV10": 2.82, "HSE06-D3(BJ)": 2.68, "rev-vdW-DF2": 2.35, "RPBE": 2.03}, {"member": "at the two atoms of one dimer (Si–Cl and Si–H)", "note": "No saddle was found. Its own record lists a doubt.", "r²SCAN+rVV10": 2.94, "HSE06-D3(BJ)": 2.85, "rev-vdW-DF2": 2.65, "RPBE": 2.41}], "agreement": {"margin": 0.03, "all methods but RPBE": {"on_each_member's_sign": {"agree": 2, "disagree": 0}, "on_each_pair's_order": {"agree": 1, "disagree": 0}}, "all methods": {"on_each_member's_sign": {"agree": 2, "disagree": 0}, "on_each_pair's_order": {"agree": 1, "disagree": 0}}, "HSE06-D3(BJ) against r²SCAN+rVV10": {"on_each_member's_sign": {"agree": 2, "disagree": 0}, "on_each_pair's_order": {"agree": 1, "disagree": 0}, "mean_difference": -0.115, "mean_absolute_difference_as_percent_of_the_mean_size": 4.0, "mean_absolute_difference_in_changes_between_members_as_percent_of_their_mean_size": 41.7}, "rev-vdW-DF2 against r²SCAN+rVV10": {"on_each_member's_sign": {"agree": 2, "disagree": 0}, "on_each_pair's_order": {"agree": 1, "disagree": 0}, "mean_difference": -0.38, "mean_absolute_difference_as_percent_of_the_mean_size": 13.2, "mean_absolute_difference_in_changes_between_members_as_percent_of_their_mean_size": 150.0}, "RPBE against r²SCAN+rVV10": {"on_each_member's_sign": {"agree": 2, "disagree": 0}, "on_each_pair's_order": {"agree": 1, "disagree": 0}, "mean_difference": -0.66, "mean_absolute_difference_as_percent_of_the_mean_size": 22.9, "mean_absolute_difference_in_changes_between_members_as_percent_of_their_mean_size": 216.7}}}, {"quantity": "the reaction energy, in eV", "methods_and_checks": ["Plane-wave PAW DFT on slabs in the DFT code, with no zero-point terms. A learned potential proposed the structures, r²SCAN+rVV10 converged them, and any other method is a single point on those. This sort of step missed our check against measurements. Against 6 measured barriers to the desorption of H₂ from Si, Ge and diamond, and of HCl and HBr from Ge, with zero-point terms added and the lowest of our mechanisms for each, r²SCAN+rVV10 was off by 0.33 eV on average (15% of their mean size), and too high in 4. On the same structures the error was 0.34 eV (15%) in HSE06-D3(BJ), 0.43 eV (19%) in rev-vdW-DF2, 0.49 eV (21%) in RPBE. Of 8 differences over 0.3 eV between those cases, r²SCAN+rVV10 had the right sign in 8, and was off by 0.63 eV (39%) on average. Most of the references rest on desorption peaks with an assumed prefactor, and are uncertain by about 15%. The largest misses, on diamond, are each for one mechanism. RPBE has no dispersion term, so can put a state that dispersion binds, as it does a large adsorbed molecule, far too high. The methods' agreement is therefore also counted without it."], "members": [{"member": "at neighbouring atoms of two dimers in one row (Si–Cl and Si–H)", "r²SCAN+rVV10": 2.82, "HSE06-D3(BJ)": 2.68, "rev-vdW-DF2": 2.35, "RPBE": 2.03}, {"member": "at the two atoms of one dimer (Si–Cl and Si–H)", "note": "Its own record lists a doubt.", "r²SCAN+rVV10": 2.94, "HSE06-D3(BJ)": 2.85, "rev-vdW-DF2": 2.65, "RPBE": 2.32}], "agreement": {"margin": 0.03, "all methods but RPBE": {"on_each_member's_sign": {"agree": 2, "disagree": 0}, "on_each_pair's_order": {"agree": 1, "disagree": 0}}, "all methods": {"on_each_member's_sign": {"agree": 2, "disagree": 0}, "on_each_pair's_order": {"agree": 1, "disagree": 0}}, "HSE06-D3(BJ) against r²SCAN+rVV10": {"on_each_member's_sign": {"agree": 2, "disagree": 0}, "on_each_pair's_order": {"agree": 1, "disagree": 0}, "mean_difference": -0.115, "mean_absolute_difference_as_percent_of_the_mean_size": 4.0, "mean_absolute_difference_in_changes_between_members_as_percent_of_their_mean_size": 41.7}, "rev-vdW-DF2 against r²SCAN+rVV10": {"on_each_member's_sign": {"agree": 2, "disagree": 0}, "on_each_pair's_order": {"agree": 1, "disagree": 0}, "mean_difference": -0.38, "mean_absolute_difference_as_percent_of_the_mean_size": 13.2, "mean_absolute_difference_in_changes_between_members_as_percent_of_their_mean_size": 150.0}, "RPBE against r²SCAN+rVV10": {"on_each_member's_sign": {"agree": 2, "disagree": 0}, "on_each_pair's_order": {"agree": 1, "disagree": 0}, "mean_difference": -0.705, "mean_absolute_difference_as_percent_of_the_mean_size": 24.5, "mean_absolute_difference_in_changes_between_members_as_percent_of_their_mean_size": 141.7}}}]}